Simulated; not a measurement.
{"subject": "Segregation of O as an interstitial to the coincidence interface of Al3Sc(111) with O-terminated α-quartz SiO2(0001)", "series": ["Guests as interstitials at the coincidence interface of Al3Sc(111) with O-terminated α-quartz SiO2(0001), in which the guest changes", "O as an interstitial at the interfaces of Al3Sc (L12), in which the other material or the faces that meet changes"], "method": "Plane-wave PAW r²SCAN, at a cutoff of 540 eV, with no spin–orbit coupling, zero-point energy or entropy. The periodic cell has 148 sites and one guest for every 0.87 nm² of the interface, 10.0 Å from its images. Its size is fixed, and its second interface, whose atoms are held, is 15.5 Å away across the Al3Sc. The learned potential PET-MAD proposed forms at the interface from 198 starts. r²SCAN relaxed 21 of those forms, mostly the likeliest to be lowest. The perfect crystal, in a cell of 108 sites, was searched likewise. One of the forms at the interface came instead from our search for this guest's hops. Throughout, the perfect crystal included, the guest is an added atom. It may prefer another sort of site, which isn't compared here. A guest beside a vacancy wasn't tried, and a large one may lie lower there. Nor was it tried on the sites of the SiO2 or inside that, where it may lie lower. Relaxations ran to 0.015 eV/Å, looser than the program's default, on 4 k-points with a Gaussian smearing of 0.25 eV. Each energy is a single point on 27 k-points, at a smearing of 0.15 eV, with a search for lower electronic states, extrapolated to no smearing. In those the program solves a few k-points and interpolates to the rest, which isn't its default, and the search's trials take a coarser mesh. The other cells' meshes are about as dense. The other methods are such single points on r²SCAN's lowest structures, scaled to their own volume of Al3Sc: PBEsol (510 eV, lengths × 0.9961) and RPBE (510 eV, lengths × 1.0128). Neighbours are an element's atoms up to 1.25 times as far as its nearest. A Bader charge is left out where the program warned that the basins are ill-defined. A segregation energy is a form's energy less that of the guest's lowest form in the perfect crystal, so a negative one means that the interface binds it. Whether the guest would dissolve or precipitate isn't tested.", "known_errors": "In our tests on 6 cases at interfaces, twice the area moved the lowest segregation energy by 0.04 eV on average (8% of the mean size, and at most 0.11 eV), and the change in the work of separation by 0.07 eV on average (8% of the mean size, and at most 0.18 eV). Harder searches on other potentials found a form over 0.05 eV lower, in the bulk or at the interface, in none of 20 random cases, and on the faces in 4 of 20. None of those tests had a compound wire or SiO2. An added guest in a conducting compound has many forms. ", "lab_check": "Too few measurements could be compared to pass or fail our segregation energies at interfaces. Against the only one, a loosely measured enthalpy at Al's interface with Al₂O₃, r²SCAN bound the guest too weakly, by 57% of the measured size.", "clean_interface": {"method": "r²SCAN", "surface_cells_of_wire_and_partner": [3, 4], "angle_between_their_shortest_lattice_vectors_deg": 30.0, "wire_strain_percent": 0, "partner_principal_strains_percent": [1.7, 1.7], "wire_thickness_A": 15.5, "partner_thickness_A": 10.6, "wire_atoms_in_a_full_layer": 12, "wire_atoms_added_at_the_interface": 8, "wires_outer_layers": [{"atoms": 8, "spacing_from_the_partners_first_layer_A": 1.27}], "pairs_across_the_interface": {"Al-O": {"shortest_A": 1.75, "within_2.24_A": {"pairs_per_nm2": 10.4, "mean_A": 1.86}}, "Al-Si": {"shortest_A": 2.98}, "Sc-O": {"shortest_A": 2.05, "within_2.83_A": {"pairs_per_nm2": 6.9, "mean_A": 2.21}}, "Sc-Si": {"shortest_A": 3.06, "within_3.37_A": {"pairs_per_nm2": 2.3, "mean_A": 3.07}}}, "parted_face": "The faces keep the interface's own arrangement or number of atoms, so they aren't both perfect.", "work_of_parting_one_layer_within_the_wire_J_m2": 2.08, "bonds_that_the_partners_bare_face_formed_A": {"O-O": [1.46, 1.61, 1.62]}, "partner": "Every layer of it has distorted, by 0.23 to 0.9 Å.", "found_by": "learned potentials' searches over translations and the number of the wire's formula units, with the lowest forms relaxed in r²SCAN. The orientation and termination were chosen, and the interface was kept sharp."}, "doubts": ["Some of these results are doubtful; see the notes after them."], "in_the_perfect_crystal": [{"form": "interstitial", "r²SCAN": {"nearest_site_of_the_clean_cell_A": 1.7, "guest_to_neighbours_A": {"Al": [1.82, 1.82, 1.82], "Sc": [2.12]}, "guest_Voronoi_volume_A3": 10.5, "largest_move_of_the_host_A": 0.13, "guest_Bader_charge_e": -1.87}}, {"form": "interstitial", "r²SCAN": {"nearest_site_of_the_clean_cell_A": 1.53, "guest_to_neighbours_A": {"Al": [1.76, 1.76], "Sc": [2.21, 2.21]}, "guest_Voronoi_volume_A3": 10.5, "largest_move_of_the_host_A": 0.23, "guest_Bader_charge_e": -1.8, "above_the_lowest_eV": 0.36}}], "at_the_interface": [{"form": "interstitial, 0.9 Å from the plane", "such_places_per_nm2": 1.15, "r²SCAN": {"nearest_site_of_the_clean_cell_A": 1.59, "guest_to_neighbours_A": {"Al": [1.75, 1.8, 1.91]}, "guest_Voronoi_volume_A3": 14.8, "largest_move_of_the_host_A": 2.0, "segregation_energy_eV": -2.31}}, {"form": "interstitial, 0.8 Å from the plane", "such_places_per_nm2": 1.15, "r²SCAN": {"nearest_site_of_the_clean_cell_A": 2.14, "guest_to_neighbours_A": {"Al": [1.89], "Sc": [2.0, 2.02]}, "guest_Voronoi_volume_A3": 14.9, "largest_move_of_the_host_A": 0.38, "guest_Bader_charge_e": -1.5, "segregation_energy_eV": -2.17}}, {"form": "interstitial, 0.2 Å from the plane", "such_places_per_nm2": 1.15, "r²SCAN": {"nearest_site_of_the_clean_cell_A": 1.44, "guest_to_neighbours_A": {"Al": [1.75, 1.79], "Sc": [2.01]}, "guest_Voronoi_volume_A3": 11.8, "largest_move_of_the_host_A": 0.32, "segregation_energy_eV": -1.8}}, {"form": "interstitial, 0.2 Å from the plane", "such_places_per_nm2": 1.15, "r²SCAN": {"nearest_site_of_the_clean_cell_A": 2.01, "guest_to_neighbours_A": {"Al": [1.79], "Sc": [1.96, 2.22]}, "guest_Voronoi_volume_A3": 13.7, "largest_move_of_the_host_A": 2.59, "guest_Bader_charge_e": -1.51, "segregation_energy_eV": -1.78}}, {"form": "interstitial, on the plane", "such_places_per_nm2": 1.15, "r²SCAN": {"nearest_site_of_the_clean_cell_A": 1.4, "guest_to_neighbours_A": {"Al": [1.7, 1.71]}, "guest_Voronoi_volume_A3": 14.3, "largest_move_of_the_host_A": 0.46, "segregation_energy_eV": -1.75}}, {"form": "interstitial, 0.8 Å from the plane", "such_places_per_nm2": 1.15, "r²SCAN": {"nearest_site_of_the_clean_cell_A": 1.79, "guest_to_neighbours_A": {"Al": [1.76, 1.81], "Sc": [2.27]}, "guest_Voronoi_volume_A3": 13.9, "largest_move_of_the_host_A": 0.49, "guest_Bader_charge_e": -1.7, "segregation_energy_eV": -1.74}}, {"form": "interstitial, 1.0 Å from the plane", "such_places_per_nm2": 1.15, "r²SCAN": {"nearest_site_of_the_clean_cell_A": 1.37, "guest_to_neighbours_A": {"Al": [1.71, 1.73], "Sc": [2.11]}, "guest_Voronoi_volume_A3": 13.8, "largest_move_of_the_host_A": 0.35, "segregation_energy_eV": -1.71}}, {"form": "interstitial, 0.8 Å from the plane", "such_places_per_nm2": 1.15, "r²SCAN": {"nearest_site_of_the_clean_cell_A": 1.36, "guest_to_neighbours_A": {"Al": [1.78, 1.78], "Sc": [2.18, 2.33]}, "guest_Voronoi_volume_A3": 12.0, "largest_move_of_the_host_A": 0.45, "segregation_energy_eV": -1.62}}, {"form": "interstitial, 0.9 Å from the plane", "such_places_per_nm2": 1.15, "r²SCAN": {"nearest_site_of_the_clean_cell_A": 1.94, "guest_to_neighbours_A": {"Al": [1.81, 1.81, 1.9]}, "guest_Voronoi_volume_A3": 14.3, "largest_move_of_the_host_A": 0.33, "segregation_energy_eV": -1.61}}, {"form": "interstitial, 1.5 Å from the plane", "such_places_per_nm2": 1.15, "r²SCAN": {"nearest_site_of_the_clean_cell_A": 1.79, "guest_to_neighbours_A": {"Al": [1.86, 1.89], "Sc": [2.0, 2.4], "O": [2.46]}, "guest_Voronoi_volume_A3": 13.0, "largest_move_of_the_host_A": 0.45, "guest_Bader_charge_e": -1.69, "segregation_energy_eV": -1.6}}, {"form": "interstitial, 0.2 Å from the plane", "such_places_per_nm2": 1.15, "r²SCAN": {"nearest_site_of_the_clean_cell_A": 2.04, "guest_to_neighbours_A": {"Al": [1.85, 1.86, 1.89], "O": [2.43, 2.65, 2.84, 3.01]}, "guest_Voronoi_volume_A3": 12.5, "largest_move_of_the_host_A": 1.06, "guest_Bader_charge_e": -1.77, "segregation_energy_eV": -1.58}}, {"form": "interstitial, 1.9 Å from the plane", "such_places_per_nm2": 1.15, "r²SCAN": {"nearest_site_of_the_clean_cell_A": 1.64, "guest_to_neighbours_A": {"Al": [1.81, 1.87, 1.91], "Sc": [2.28]}, "guest_Voronoi_volume_A3": 13.1, "largest_move_of_the_host_A": 0.23, "segregation_energy_eV": -1.43}}, {"form": "interstitial, 1.7 Å from the plane", "such_places_per_nm2": 1.15, "r²SCAN": {"nearest_site_of_the_clean_cell_A": 1.9, "guest_to_neighbours_A": {"Al": [1.95, 2.01], "Sc": [2.04, 2.31]}, "guest_Voronoi_volume_A3": 14.2, "largest_move_of_the_host_A": 0.16, "segregation_energy_eV": -1.35}}, {"form": "interstitial, 1.8 Å from the plane", "such_places_per_nm2": 1.15, "r²SCAN": {"nearest_site_of_the_clean_cell_A": 1.71, "guest_to_neighbours_A": {"Al": [1.84, 1.88, 1.94], "Sc": [2.29]}, "guest_Voronoi_volume_A3": 13.2, "largest_move_of_the_host_A": 0.19, "segregation_energy_eV": -1.28}}, {"form": "interstitial, 0.4 Å from the plane", "such_places_per_nm2": 1.15, "r²SCAN": {"nearest_site_of_the_clean_cell_A": 1.43, "guest_to_neighbours_A": {"Al": [1.77, 1.83, 2.02]}, "guest_Voronoi_volume_A3": 12.4, "largest_move_of_the_host_A": 0.68, "guest_Bader_charge_e": -1.79, "segregation_energy_eV": -1.18}}, {"form": "interstitial, 2.1 Å from the plane", "such_places_per_nm2": 1.15, "r²SCAN": {"nearest_site_of_the_clean_cell_A": 1.65, "guest_to_neighbours_A": {"Al": [1.86, 1.87], "Sc": [2.04, 2.25]}, "guest_Voronoi_volume_A3": 11.9, "largest_move_of_the_host_A": 0.27, "guest_Bader_charge_e": -1.74, "segregation_energy_eV": -1.11}}, {"form": "interstitial, 2.1 Å from the plane", "such_places_per_nm2": 1.15, "r²SCAN": {"nearest_site_of_the_clean_cell_A": 1.73, "guest_to_neighbours_A": {"Al": [1.87, 1.92], "Sc": [2.05, 2.16]}, "guest_Voronoi_volume_A3": 12.5, "largest_move_of_the_host_A": 0.21, "segregation_energy_eV": -1.05}}, {"form": "interstitial, 1.4 Å from the plane", "such_places_per_nm2": 1.15, "r²SCAN": {"nearest_site_of_the_clean_cell_A": 1.51, "guest_to_neighbours_A": {"Al": [1.73, 1.82], "Sc": [2.36]}, "guest_Voronoi_volume_A3": 14.9, "largest_move_of_the_host_A": 0.26, "segregation_energy_eV": -0.92}}], "lowest_form": {"segregation_energy_eV": {"r²SCAN": -2.31, "RPBE": -2.29}, "agreement": "The methods agree on the sign. In r²SCAN and RPBE the interface binds the guest. They span 0.02 eV, or 1% of the largest."}, "cohesion": {"method": "The cell is parted between its two materials by 13 Å of vacuum, with a dipole correction, and relaxed. The change in the work of separation is the guest's energy on the faces less that in its lowest form at the interface (Rice and Wang's measure), so a positive one strengthens it and a negative one embrittles it. This is ideal brittle parting, with no plasticity, and it matters only as far as the guest gathers there. r²SCAN relaxed 10 of the potential's forms on the faces. The two materials stay joined at the cell's second interface.", "lab_check": "This sort missed its lab check, of the sign of a guest's effect on adhesion. With the guest in the lowest form that counted on either face, r²SCAN (in some cases r²SCAN+rVV10) had the right sign in 12 of 13 cases where it lowers a measured adhesion, and in 6 of 11 where it raises one (3 of 11 before we found values on oxides' faces unsound, and stopped counting them). With the guest kept on the wire's face those were 9 of 13 and 9 of 11. Most of the measurements are loose, and a bare face can be far more reactive than a real one.", "doubts": ["The bare oxygen-rich face is far more reactive than a real one, and the lowest way of pairing its oxygens wasn't searched for.", "Some of these results are doubtful; see the notes after them."], "with_the_guest_on_the_face_of_the_wire": {"form": "added, 0.8 Å beyond the outermost plane of the face of Al3Sc", "r²SCAN": {"guest_to_neighbours_A": {"Al": [1.84, 1.86], "Sc": [2.01]}, "largest_move_of_the_host_A": 0.25, "guest_Bader_charge_e": -1.7, "change_in_work_function_eV": 0.09, "segregation_energy_eV": -1.94}}, "with_the_guest_on_the_face_of_the_other_material": "No value is given. That parting may be the easier one.", "notes_on_the_results": {"doubts": ["In r²SCAN, PBEsol and RPBE, on the faces, the cell without the guest is magnetic, and the guest can change its moments.", "The clean Al3Sc parts more easily within itself, so this isn't where the joint would break, and its own atoms may also gain by staying on the other face.", "So its faces are metastable, and the value of a guest that disturbs them is unsure by up to about 3.8 eV."]}}, "structure": {"about": "The lowest form at the interface, relaxed in r²SCAN, in Å, from the guest outwards. The interface is normal to z.", "cell": [[8.669, 5.005, 0.0], [-8.669, 5.005, 0.0], [-0.989, 0.614, 26.076]], "atoms": "O 0.00 0.00 0.00; Al 0.74 1.32 0.88; Al -1.69 -0.61 0.09; Al 0.17 0.10 -1.90; O -0.11 1.46 2.39; O -2.14 -1.20 1.66; O 2.50 1.22 1.25; Al -1.30 -2.36 -2.15; Al 1.55 -2.35 -2.09; O 1.87 -0.78 2.87; O -0.56 -3.22 1.36; Sc -2.76 0.09 -2.37; Si -1.38 -2.38 2.42; Al 0.04 3.67 -0.01; Al -1.35 2.63 -2.20; Al 1.55 2.56 -2.24; Al 3.00 -2.24 0.19; Al 0.56 -3.72 0.18; Sc 3.08 0.11 -2.18; Si 3.09 0.06 2.25; Si -1.13 2.64 2.68; O -1.32 3.52 1.30; O -0.46 -1.77 3.62; Al -4.00 0.71 -0.04; O 2.04 -3.36 1.33; Sc 2.91 3.03 0.18; O 3.89 -0.98 1.28; Si 0.89 -1.10 4.13; O -2.60 2.09 3.06; Al -1.28 -0.71 -4.59; Al 1.59 -0.68 -4.53; Sc 0.11 1.80 -4.56; O 0.58 0.26 4.92; O -4.96 -0.34 1.21; O -2.38 -3.42 3.16; O 3.87 0.79 3.44; Al -4.19 -2.42 -2.19; O -0.60 3.64 3.83; Sc 0.15 -4.88 -2.32; Al 4.48 -2.40 -2.27; Al 0.14 -3.19 -4.59; Al -2.76 1.82 -4.62; Al 3.02 1.80 -4.56; O 1.62 -2.15 5.14; Si -3.71 1.67 4.15; Sc 5.65 -1.52 0.19; O 1.59 2.75 4.96; Si 0.91 4.03 4.25; O -3.20 0.45 5.07; Al -5.64 0.08 -2.21; Si 1.22 1.43 5.82; Sc -2.74 -3.18 -4.57; O -5.06 1.22 3.40; Al -4.24 -0.73 -4.60; Al 5.93 0.18 -2.16; Sc 3.01 -3.20 -4.55; Si -5.90 0.49 2.25; Al 4.48 -0.70 -4.57; O -3.89 -2.12 4.89; Si 5.13 1.44 4.24; Si -3.40 -0.93 5.88; O -1.98 -1.28 6.55; O 2.58 0.87 6.49; Si 1.23 -3.40 6.09; Sc 0.15 -1.50 -6.93; O 4.59 -2.03 5.01; Al -1.29 1.00 -6.94; Al 1.59 0.99 -6.91; O 0.15 1.78 6.97; O -1.96 3.32 6.47; O -6.92 -0.57 2.91; O -0.10 -3.07 6.93; Al -2.74 -1.51 -6.93; Al 3.04 -1.50 -6.90; O 5.55 0.42 5.42; Al 0.14 3.50 -6.94; Si -1.22 -2.20 7.65; Al -1.30 -4.00 -6.94; Si -1.06 2.62 7.61; Si 5.30 -1.03 6.06; Al -4.19 0.99 -6.92; Al 1.59 -4.01 -6.92; Al 4.49 1.00 -6.92; O -4.53 -0.74 7.02; Si 3.19 0.16 7.80; Al -7.08 -0.72 -4.60; O 4.33 -0.90 7.36; Al 7.32 -0.71 -4.58; O -2.00 1.58 8.42; O -0.54 -1.23 8.75; O 2.03 -0.63 8.63; Sc -5.64 -1.52 -6.93; O -2.30 -3.18 8.32; Sc 5.93 -1.50 -6.95; Al 0.15 0.18 -9.30; O -0.45 3.80 8.49; O -7.77 0.28 5.23; O -6.20 1.29 7.07; Si 0.73 -0.64 9.55; O 3.81 1.28 8.75; Si -5.43 0.20 7.98; Sc -2.73 0.20 -9.28; Al -1.30 -2.32 -9.31; Al 1.58 -2.31 -9.27; Sc 3.03 0.16 -9.26; Al -1.29 2.69 -9.30; Al 1.58 2.67 -9.27; O -4.50 1.05 9.01; Si -3.08 1.47 9.61; O 0.26 0.72 10.29; Al -4.17 -2.34 -9.27; Si 0.70 4.42 9.43; Sc 0.15 -4.82 -9.29; Al 4.49 -2.32 -9.24; O 0.45 -4.06 9.82; O -3.79 -1.65 9.92; Al -5.62 0.17 -9.23; Si 5.16 1.87 9.40; O -6.49 -0.75 8.76; Al 5.94 0.20 -9.30; O 0.91 -1.58 10.91; O -2.56 0.41 10.83; O -2.99 2.79 10.55; O 0.56 3.55 10.85; Al -1.29 -0.63 -11.65; Sc 0.16 1.82 -11.71; Al 1.67 -0.64 -11.72; Al 0.67 1.78 11.71; Al 0.57 -3.37 11.48; O 5.56 0.90 10.66; Al 0.19 -3.08 -11.66; Al 3.05 1.88 -11.52; Sc -0.88 -0.71 12.02; Al -2.77 1.90 -11.67; Al -3.78 -0.97 11.57; Al -4.18 -0.60 -11.54; Sc 3.02 -3.17 -11.51; Sc -2.73 -3.07 -11.75; Al 4.53 -0.64 -11.58; Al 2.19 -0.93 12.24; Al -2.38 1.81 12.15; Al -2.09 -3.34 12.06; Al 3.22 1.60 12.28; Sc 4.98 -0.75 11.93; Al -0.70 4.29 12.29; Al -5.29 1.59 12.27; Al -7.06 -0.66 -11.57; Al 7.36 -0.60 -11.65; Sc -6.54 -0.84 12.29"}, "notes_on_the_results": {"doubts": ["A form that counts at the interface moves three or more of the host's atoms by over 0.6 Å in this narrow cell, so its energy may depend on the coverage. ", "In PBEsol, at the interface, there's no value. Another form or spin state lies over 0.05 eV below r²SCAN's lowest there, in that method."]}, "run_times": ["relaxations with the learned potential PET-MAD, which propose the guest's sites, 4 runs (108 to 148 atoms): 225 to 1,746 s each on 16 vCPUs (AMD EPYC, Intel Xeon).", "r²SCAN relaxation, 34 runs (108 to 149 atoms): 58 to 468 s each on 8 vCPUs (AMD EPYC, Intel Xeon).", "r²SCAN single point, with a search for lower electronic states, in the DFT code, 3 runs (108 to 109 atoms): 312 to 1,552 s each on 8 vCPUs (AMD EPYC, Intel Xeon).", "PBEsol stresses of the perfect crystal, for its lattice, in the DFT code (4 atoms): 5 s on 16 vCPUs (AMD EPYC).", "PBEsol single point, with a search for lower electronic states, in the DFT code, 2 runs (108 to 109 atoms): 146 to 178 s each on 8 vCPUs (AMD EPYC, Intel Xeon).", "RPBE stresses of the perfect crystal, for its lattice, in the DFT code (4 atoms): 5 s on 16 vCPUs (AMD EPYC).", "RPBE single point, with a search for lower electronic states, in the DFT code, 2 runs (108 to 109 atoms): 171 to 200 s each on 8 vCPUs (AMD EPYC, Intel Xeon).", "r²SCAN single point, with a search for lower electronic states, in the DFT code, 2 runs (148 atoms): 32 to 56 s each on one H200.", "r²SCAN single point, with a search for lower electronic states, in the DFT code, 18 runs (149 atoms): 35 to 76 s each on one H100.", "r²SCAN single point, with a search for lower electronic states, in the DFT code, 2 runs (149 atoms): 806 to 959 s each on 16 vCPUs (Intel Xeon).", "PBEsol single point, with a search for lower electronic states, in the DFT code, 3 runs (149 atoms): 22 to 43 s each on one H100.", "PBEsol single point, with a search for lower electronic states, in the DFT code, 2 runs (148 atoms): 16 to 32 s each on one H200.", "RPBE single point, with a search for lower electronic states, in the DFT code, 3 runs (149 atoms): 21 to 48 s each on one H100.", "RPBE single point, with a search for lower electronic states, in the DFT code, 2 runs (148 atoms): 18 to 41 s each on one H200.", "r²SCAN relaxation (148 atoms): 34 s on one H200.", "r²SCAN relaxation, 13 runs (148 to 149 atoms): 23 to 50 s each on one H100."]}